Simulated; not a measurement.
{"what": "The least recoil energy that knocks Al off a surface, as in sputtering and in the ion step of plasma atomic layer etching", "surface": "bare Al(111), then modified (added F: 24 in the cell, or 29.0 per nm²)", "kick": "It's given to the Al atom, along the outward normal.", "series": "Other records change the material, its ending, the modifier, its coverage, the kicked atoms or the angle.", "method": "Born–Oppenheimer molecular dynamics in plane-wave PAW DFT, with r²SCAN in VASP, a cutoff of 400 eV and no dipole correction. It has a shifted 2×2 mesh, Gaussian smearing of 0.2 eV, whose free energy it follows, and the PAW files Al and F.", "search": "The kicked atoms are given one common velocity, and the rest start still, at 0 K. Velocity Verlet moves them on VASP's forces, with no thermostat and a time step that keeps each move under about 0.1 Å. As bonds stretch, the electrons are solved again from spin-polarised starts, and a lower state is taken. A trial near the threshold then goes back to about where that state became the lower. The energy that it still gains is added to the outward motion of the kicked atoms and their ligands. A trial ends once the leading atom has turned back, or has come clear, with whatever it carries, by 2.5 Å more than the covalent radii's sum and at least 4 Å, or by 0.8 Å less once it's over the whole slab and pulled by under 0.2 eV/Å. One that does neither in 1.6 ps or 700 steps, or that nears the slab's next image, counts as not leaving. One that is clear counts as leaving if it has energy to spare. That is its kinetic energy along the normal, less the binding that remains and the numerical drift of the total energy, of which a hot molecule, or one with atoms that weren't kicked, is charged only its rise's share. The binding comes from the slab and the fragment calculated apart, each neutral and as it stands. Kicks are tried until one that takes it off and one that doesn't lie within 6%. That assumes that a stronger kick never does less, which can fail where the atom runs into others or can take them with it. Where that seemed likely, a weaker kick was tried too.", "limits": "This is one site and one direction, and counts only the first flight. What leaves is taken to be neutral, and the electrons stay in their lowest state that was found. Their total spin is free to change, which a real flight may be too quick for, and would then cost more. There are no vibrations, which would spread the threshold, and no spin–orbit coupling, which would lower it for a heavy open-shell atom. It isn't the ion energy at which sputtering begins, since an ion passes on only part of its energy, and that has to be turned outwards.", "check_against_measurements": "Three thresholds in r²SCAN were checked against electron-beam damage. A threshold's largest part is the energy to free an atom, which was checked by 24 elements' cohesive energies, without zero-point or spin–orbit terms. In r²SCAN those are a mean of 0.36 eV (6%) off, and the differences between elements 0.51 eV (25%), of which 94% have the right sign. The three thresholds meet the marks that were set beforehand, but those differences miss theirs, of 20%, so a comparison between elemental solids is rough. Al's own cohesive energy is 3.61 eV, 6.5% over the measured one (Kittel, 2005). Its bonds to other elements weren't checked.", "slab": "Al₆₀F₂₄, over 83 Å². The slab was cut from the bulk crystal, with 5 atomic layers. The lowest 2 are held at the bulk's places. The modified layer is the lowest, in r²SCAN+rVV10 in our DFT code, of those that learned potentials proposed after 23,755 trial structures. A plasma leaves a layer that is less ordered, and often thicker. Its lattice is r²SCAN+rVV10's, from our DFT code. Its free atoms were relaxed in r²SCAN in VASP, to a largest force of 0.03 eV/Å.", "threshold_in_r²SCAN": {"eV": 22.1, "between_eV": [21.72, 22.91], "found": "where the spare energy vanishes, by interpolation", "the_Al_leaves_just_above_it_as": "Al", "ratio_to_the_frozen_removal_energy": 1.26}, "the_kicked_atoms": {"about": "In r²SCAN, before the kick. Bonds are judged by distance, up to 1.25 times the covalent radii's sum, but none is counted between a compound's cations, and only one for an H on a non-metal. Bader's charges scatter by about 0.1 e between like atoms.", "kicked_mass_Da": 27.0, "depth_of_the_Al_under_the_highest_atom_Å": 0.98, "bonds_to_the_rest_Å": {"Al–F": [1.82, 1.82, 1.82, 1.82, 1.82, 1.82], "Al–Al": [2.82, 2.82, 2.82]}, "in_the_way": "Going straight, a kicked Al would pass 1.53 Å from F 70. They're 1.82 Å apart at rest, and their covalent radii sum to 1.78. So it probably has to squeeze past, and the threshold may not be a measure of its bonds alone.", "Bader_charges_e": {"the_kicked_Al": 2.55, "mean_of_the_atoms_that_hold_it": {"Al": 2.55, "F": -0.86}}}, "frozen_removal_energy": {"about": "The energy to take the kicked atoms far away with every atom frozen, theirs and the slab's, as single points on the r²SCAN structure. The slab and the free atoms are each neutral, and each the lowest that a few starting spins led to. The other methods start from r²SCAN's electronic states, and only rVV10 has long-range dispersion. Nothing relaxes, so it's more than a desorption energy.", "eV": {"r²SCAN": 17.63, "r²SCAN+rVV10": 17.8, "PBEsol": 16.88, "RPBE": 15.24}, "the_methods": "agree that it costs energy", "spread_eV": 2.56, "spread_%_of_r²SCAN's": 14.5, "moments_in_r²SCAN_μB": {"free Al": 1, "the slab that is left": 1.31}, "note": "The slab that is left has 1.7 μB in PBEsol and 1.7 μB in RPBE."}, "trials_in_r²SCAN": [{"kick_eV": 21.72, "outcome": "Al comes clear, but would fall back", "after_fs": 77, "steps_calculated": 69, "highest_rise_Å": 5.71, "kinetic_energy_along_the_normal_eV": 2.46, "binding_that_remains_eV": 3.08, "spare_eV": -0.51, "gained_by_changes_of_spin_state_eV": 0.02, "drift_of_the_total_energy_%_of_the_kick": -0.5}, {"kick_eV": 22.91, "outcome": "Al leaves", "after_fs": 68, "steps_calculated": 68, "highest_rise_Å": 5.63, "kinetic_energy_along_the_normal_eV": 3.91, "binding_that_remains_eV": 3.07, "spare_eV": 0.95, "gained_by_changes_of_spin_state_eV": 0.01, "drift_of_the_total_energy_%_of_the_kick": -0.5}, {"kick_eV": 24.98, "outcome": "Al leaves", "after_fs": 59, "steps_calculated": 66, "highest_rise_Å": 5.55, "kinetic_energy_along_the_normal_eV": 6.3, "binding_that_remains_eV": 2.97, "spare_eV": 3.43, "gained_by_changes_of_spin_state_eV": 0.07, "drift_of_the_total_energy_%_of_the_kick": -0.4}], "the_slowest_flight_that_left": {"about": "In r²SCAN, after the kick of 22.91 eV. The rise, the kinetic energy and the pull are along the normal, for the centre of mass of the kicked atoms with any ligands that hung on them, less any that have broken away. Their moment is that within the PAW spheres, which hold only part of it.", "columns": ["fs", "rise_Å", "kinetic_energy_eV", "the_cell's_potential_energy_eV", "pull_back_eV_per_Å", "moment_μB"], "rows": [[4.28, 0.54, 20.45, 2.4, 7.74, 0.0], [8.94, 1.07, 17.08, 4.92, 2.5, 0.0], [13.04, 1.52, 16.67, 4.54, 0.77, 0.15], [18.05, 2.06, 15.34, 5.74, 4.25, 0.27], [22.48, 2.51, 12.89, 8.19, 6.26, 0.28], [28.44, 3.04, 9.8, 10.77, 5.04, 0.15], [35.24, 3.58, 7.81, 11.89, 2.53, 0.0], [41.44, 4.02, 6.72, 13.29, 2.37, 0.0], [49.55, 4.56, 5.55, 14.63, 1.98, 0.0], [56.92, 5.0, 4.76, 14.97, 1.59, 0.0], [66.52, 5.54, 4.02, 16.18, 1.22, 0.0]], "hardest_pull_eV_per_Å": 7.87, "at_a_rise_of_Å": 0.63, "as_Al_comes_clear": {"angle_from_the_normal_deg": 0, "kinetic_energy_of_its_sideways_motion_eV": 0.0, "kinetic_energy_of_the_slab_eV": 2.48, "largest_move_of_an_atom_of_the_slab_Å": 0.93}}, "least_energy_of_a_particle_that_could_give_the_kick": {"about": "By the kinematics of one elastic head-on collision, from the r²SCAN threshold. They hold only for one direct hit from behind the atom, as by an electron that has crossed a thin foil, and aren't thresholds for a plasma's ions.", "an_ion_eV": {"He": 49.2, "Ne": 22.6, "Ar": 23.0, "Kr": 30.0, "Xe": 39.1}, "an_electron_keV": 223.0}, "tests_of_the_method": {"The frozen removal energy in r²SCAN on a shifted 4×4 mesh": {"eV": 17.57, "difference_eV": -0.05, "difference_%": -0.3}}, "structure": {"about": "In Å, with atoms counted from 0.", "cell": [[9.77, 0.0, 0.0], [-4.885, 8.461, 0.0], [0.0, 0.0, 28.3]], "symbols": ["Al", "Al", "Al", "Al", "Al", "Al", "Al", "Al", "Al", "Al", "Al", "Al", "Al", "Al", "Al", "Al", "Al", "Al", "Al", "Al", "Al", "Al", "Al", "Al", "Al", "Al", "Al", "Al", "Al", "Al", "Al", "Al", "Al", "Al", "Al", "Al", "Al", "Al", "F", "F", "F", "Al", "Al", "Al", "Al", "Al", "Al", "Al", "Al", "Al", "Al", "Al", "Al", "Al", "Al", "F", "F", "Al", "Al", "F", "F", "F", "F", "F", "F", "Al", "F", "F", "F", "F", "F", "F", "Al", "Al", "Al", "F", "Al", "Al", "F", "F", "F", "F", "F", "F"], "positions": [[-1.628, 2.82, 2.0], [-1.628, 5.64, 2.0], [-4.071, 7.051, 2.0], [0.814, 1.41, 2.0], [0.814, 4.23, 2.0], [3.256, 0.0, 2.0], [3.256, 2.82, 2.0], [3.256, 5.64, 2.0], [0.814, 7.051, 2.0], [5.699, 1.41, 2.0], [5.699, 4.23, 2.0], [8.141, 0.0, 2.0], [-0.814, 1.41, 4.303], [-0.814, 4.23, 4.303], [-3.256, 5.64, 4.303], [1.628, 0.0, 4.303], [1.628, 2.82, 4.303], [-0.814, 7.051, 4.303], [4.071, 1.41, 4.303], [4.071, 4.23, 4.303], [1.628, 5.64, 4.303], [6.513, 0.0, 4.303], [6.513, 2.82, 4.303], [4.071, 7.051, 4.303], [0.0, 0.027, 6.638], [0.028, 2.811, 6.644], [2.437, 1.389, 6.647], [4.892, -0.01, 6.645], [4.869, 2.772, 6.638], [7.291, 1.41, 6.651], [-3.961, 7.081, 8.902], [0.859, 1.417, 9.143], [3.317, 0.008, 8.964], [0.794, 7.017, 8.979], [5.709, 1.364, 9.137], [8.102, -0.087, 8.883], [-1.082, 1.337, 11.099], [6.68, 2.997, 11.116], [-6.531, 3.775, 14.378], [-5.333, 3.772, 16.339], [-4.402, 5.357, 14.399], [-2.442, 4.258, 6.638], [-2.414, 7.042, 6.644], [-0.005, 5.619, 6.647], [2.45, 4.22, 6.645], [2.426, 7.002, 6.638], [4.849, 5.641, 6.651], [-6.403, 11.311, 8.902], [-1.583, 5.648, 9.143], [0.875, 4.238, 8.964], [-1.648, 11.248, 8.979], [3.266, 5.594, 9.137], [5.66, 4.144, 8.883], [-3.525, 5.568, 11.099], [4.237, 7.227, 11.116], [-9.293, 10.637, 14.378], [-5.016, 6.415, 16.338], [-3.489, 9.417, 15.357], [-1.047, 10.824, 15.355], [-2.57, 10.646, 16.332], [-4.413, 10.641, 14.379], [-7.458, 10.646, 16.338], [-6.844, 9.587, 14.398], [-4.094, 8.004, 14.386], [-5.007, 9.605, 16.342], [-5.932, 5.182, 15.363], [0.476, 5.366, 14.379], [2.315, 5.37, 16.337], [-8.973, 8.005, 14.378], [-0.128, 9.601, 16.337], [-2.564, 5.375, 16.342], [-1.97, 6.411, 14.379], [-3.489, 6.597, 15.366], [-1.046, 5.187, 15.357], [1.395, 6.594, 15.355], [2.919, 6.406, 14.378], [-8.375, 9.413, 15.363], [-5.931, 10.827, 15.366], [-1.967, 9.596, 14.379], [-7.775, 8.002, 16.339], [-6.536, 12.235, 14.386], [-0.443, 3.778, 16.338], [-2.885, 8.009, 16.338], [-9.897, 6.415, 16.332]], "held_atoms": [0, 1, 2, 3, 4, 5, 6, 7, 8, 9, 10, 11, 12, 13, 14, 15, 16, 17, 18, 19, 20, 21, 22, 23], "kicked_atoms": [72], "direction_of_the_kick": [0, 0, 1], "moves_of_over_0.2_Å_by_the_end_of_the_trial_at_22.91_eV": {"Al 36": [0.01, 0.03, 0.21], "F 40": [-0.15, -0.16, -0.23], "Al 53": [0.02, 0.04, 0.41], "Al 54": [-0.01, 0.01, 0.25], "F 56": [-0.37, -0.29, 0.79], "Al 57": [0.11, -0.4, 0.32], "F 63": [-0.14, 0.23, -0.12], "Al 65": [0.27, 0.27, 0.32], "F 70": [0.43, -0.2, 0.8], "F 71": [0.19, -0.1, -0.1], "Al 72": [-0.01, 0.01, 5.63], "Al 73": [-0.37, 0.12, 0.32], "F 82": [-0.04, 0.46, 0.8]}}, "run_times": ["r²SCAN relaxation in VASP (84 atoms): 916 s on 32 vCPUs (Intel Xeon).", "single point in VASP (r²SCAN), 7 runs (83 to 84 atoms): 197 to 7,182 s each on 32 vCPUs (AMD EPYC, Intel Xeon).", "single points of a free atom or molecule in VASP, in several spin states (r²SCAN) (1 atoms): 30 s on 16 vCPUs (AMD EPYC).", "a leg of a r²SCAN trajectory in VASP, 10 runs (84 atoms): 1,467 to 9,185 s each on 32 vCPUs (AMD EPYC, Intel Xeon).", "single points in VASP (r²SCAN, r²SCAN+rVV10, PBEsol, RPBE), 2 runs (83 to 84 atoms): 427 to 2,536 s each on 32 vCPUs (AMD EPYC).", "single points of a free atom or molecule in VASP, in several spin states (r²SCAN, r²SCAN+rVV10, PBEsol, RPBE) (1 atoms): 40 s on 16 vCPUs (AMD EPYC).", "r²SCAN single point in VASP, with Bader's charges by critic2 (84 atoms): 260 s on 32 vCPUs (AMD EPYC)."]}